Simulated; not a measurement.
{"formula": "CaFe2Al10", "space_group": "Cmcm", "property": "electric field gradients and quadrupole couplings", "method": {"name": "r²SCAN", "program": "dft", "known_error": "In our tests on 74 crystals, none a known magnet or with a U, 83 quadrupole couplings lay typically 10% from the measured ones, but small ones can be far off, and in four salts with nearly degenerate d orbitals Fe's Mössbauer splittings were mostly 1.6 to 3 times too large."}, "notes": ["The gradients are for atoms at rest. Vzz is the tensor's principal value of largest size. A coupling is the size of eQVzz/h, for the isotope's tabulated quadrupole moment Q (Stone, IAEA, INDC(NDS)-0833, 2021). A site's number counts its element's sites in the structure's order.", "The gradients are those of the magnetic state, whose order, uneven filling of the orbitals or slight distortion can give a site a gradient or an asymmetry that the structure's symmetry forbids. Where it makes a site's atoms differ, the largest is given. An NQR line leaves out the hyperfine field of that order, which would split it.", "The remaining notes are on the crystal's structure and ground state.", "r²SCAN can give a metal moments that are too large, or that the real one lacks, and can choose the wrong order."], "caution": "Some of these results are doubtful; see the notes after them.", "structure": {"cell": {"a": 8.9, "b": 10.15, "c": 8.98}, "sites": [["Ca", "4c", 0, 0.1232, 0.25], ["Fe", "8d", 0.25, 0.25, 0], ["Al", "8e", 0.2295, 0, 0], ["Al", "8f", 0, 0.1615, 0.5973], ["Al", "8f", 0, 0.3766, 0.0502], ["Al", "8g", 0.1524, 0.6248, 0.25], ["Al", "8g", 0.2305, 0.3599, 0.25]], "relaxed_in": "r²SCAN", "starting_structure": "a calculated one from the Alexandria database"}, "values": {"sites": {"Ca": {"Vzz_1e21_V_per_m2": -0.15, "asymmetry": 0.99, "isotope": "43Ca", "quadrupole_coupling_size_MHz": 0.148, "highest_NQR_line_MHz": 0.028}, "Fe": {"Vzz_1e21_V_per_m2": -1.99, "asymmetry": 0.91}, "Al1": {"Vzz_1e21_V_per_m2": -3.25, "asymmetry": 0.01, "Vzz_axis": "along b (towards a neighbouring Fe)", "isotope": "27Al", "quadrupole_coupling_size_MHz": 11.5, "highest_NQR_line_MHz": 3.46}, "Al2": {"Vzz_1e21_V_per_m2": 2.55, "asymmetry": 0.24, "Vzz_axis": "at 65° to its shortest bond (to Al)", "isotope": "27Al", "quadrupole_coupling_size_MHz": 9.02, "highest_NQR_line_MHz": 2.68}, "Al3": {"Vzz_1e21_V_per_m2": 3.12, "asymmetry": 0.08, "Vzz_axis": "at 49° to its shortest bond (to Al)", "isotope": "27Al", "quadrupole_coupling_size_MHz": 11.0, "highest_NQR_line_MHz": 3.31}, "Al4": {"Vzz_1e21_V_per_m2": 0.15, "asymmetry": 0.95, "Vzz_axis": "at 30° to its shortest bond (to Al)", "isotope": "27Al", "quadrupole_coupling_size_MHz": 0.547, "highest_NQR_line_MHz": 0.146}, "Al5": {"Vzz_1e21_V_per_m2": 2.76, "asymmetry": 0.54, "Vzz_axis": "along a", "isotope": "27Al", "quadrupole_coupling_size_MHz": 9.77, "highest_NQR_line_MHz": 2.79}}}, "ground_state": {"method": "r²SCAN", "program": "dft", "energy_above_hull_meV_per_atom": 0, "magnetic_order": "ferromagnetic", "kind_of_order_is_decided_in_this_method": false}, "notes_on_the_results": {"notes": ["At Al4, a coarser mesh of k-points changes the gradient by 7%.", "By Löwdin's projections, Al1's p orbital along the axis of Vzz holds 0.85 electrons, and the two across it 0.68 each on average; Al3's p orbital along the axis of Vzz holds 0.63 electrons, and the two across it 0.79 each on average; Al5's p orbital along the axis of Vzz holds 0.67 electrons, and the two across it 0.81 each on average. These counts move charge from anions to cations, so they compare only between sites with like neighbours, and to about 0.03 electron. In our tests an imbalance of under 0.2 electron followed the gradient poorly.", "At Ca and Fe, a coarser mesh of k-points may change the gradient by up to a quarter, or by 0.04 × 10²¹ V/m² where it is small.", "Where the asymmetry is near 1, Vzz's sign and axis say little.", "The remaining notes are on the crystal's structure and ground state.", "The magnetic order is undecided, since the lowest states are too close to rank with confidence."]}, "run_times": {"this_property": ["r²SCAN single point with electric field gradients, 2 runs (26 atoms, spin-polarised): 45 s (128 k-points) and 70 s (256 k-points) on 16 vCPUs (AMD EPYC).", "r²SCAN single point (26 atoms, 256 k-points, spin-polarised): 87 s on 16 vCPUs (AMD EPYC).", "Together these used 54 vCPU-minutes."]}}